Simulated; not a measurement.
{"formula": "SrAg2Sn2", "space_group": "P4/nmm", "property": "electric field gradients and quadrupole couplings", "method": {"name": "r²SCAN", "program": "dft", "known_error": "In our tests on 74 crystals, 83 quadrupole couplings of various elements lay typically 10% from the measured ones, and within 25% four times in five, though small ones can be far off."}, "notes": ["The gradients are for atoms at rest. Vzz is the tensor's principal value of largest size. A coupling is the size of eQVzz/h, for the isotope's tabulated quadrupole moment Q (Stone, IAEA, INDC(NDS)-0833, 2021). A site's number counts its element's sites in the structure's order.", "Spin–orbit coupling is left out, which can move the gradients at and beside Sn. In our tests it moved some heavy elements' by next to nothing, and Bi's in Bi₂Se₃ by over half."], "structure": {"origin_choice": 2, "cell": {"a": 4.671, "c": 11.689}, "sites": [["Sr", "2c", 0.25, 0.25, 0.2417], ["Ag", "2a", 0.75, 0.25, 0], ["Ag", "2c", 0.25, 0.25, 0.6389], ["Sn", "2b", 0.75, 0.25, 0.5], ["Sn", "2c", 0.25, 0.25, 0.8703]], "relaxed_in": "r²SCAN", "starting_structure": "a calculated one from the Open Quantum Materials Database"}, "values": {"sites": {"Sr": {"Vzz_1e21_V_per_m2": 2.06, "asymmetry": 0.0, "Vzz_axis": "along c", "isotope": "87Sr", "quadrupole_coupling_size_MHz": 15.2, "highest_NQR_line_MHz": 2.53}, "Ag1": {"Vzz_1e21_V_per_m2": -0.77, "asymmetry": 0.0}, "Ag2": {"Vzz_1e21_V_per_m2": -2.6, "asymmetry": 0.0}, "Sn1": {"Vzz_1e21_V_per_m2": -13.0, "asymmetry": 0.0}, "Sn2": {"Vzz_1e21_V_per_m2": 1.68, "asymmetry": 0.0}}}, "ground_state": {"method": "r²SCAN", "program": "dft", "energy_above_hull_meV_per_atom": 21, "magnetic_order": "none"}, "notes_on_the_results": {"notes": ["At Ag1, Ag2, Sn1 and Sn2, a coarser mesh of k-points may change the gradient by up to a quarter, or by 0.04 × 10²¹ V/m² where it is small.", "The remaining notes are on the crystal's structure and ground state.", "The crystal lies 21 meV per atom above another structure of this formula, a measured one (COD 7209363) in space group I4/mmm."]}, "run_times": {"this_property": ["r²SCAN single point with electric field gradients, 2 runs (10 atoms): 12 s (726 k-points) and 35 s (1,568 k-points) on 16 vCPUs."]}}